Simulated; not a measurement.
{"formula": "TaMnSi2", "space_group": "Immm", "property": "altermagnetism and spin splitting", "method": {"name": "r²SCAN", "program": "dft", "known_error": "Its classing of a given order agreed with a second analysis for all 137 antiferromagnets in our tests, so it is as sure as the calculated order and structure."}, "notes": ["The values leave out spin–orbit coupling.", "The remaining notes are on the crystal's structure and ground state.", "r²SCAN can give a metal moments that are too large, or that the real one lacks, and can choose the wrong order."], "structure": {"cell": {"a": 4.986, "b": 7.694, "c": 16.625}, "sites": [["Ta", "4i", 0, 0, 0.1424], ["Ta", "8l", 0, 0.2628, 0.4069], ["Mn", "4g", 0, 0.2492, 0], ["Mn", "8k", 0.25, 0.25, 0.25], ["Si", "4e", 0.2583, 0, 0], ["Si", "4f", 0.2575, 0.5, 0], ["Si", "4i", 0, 0, 0.3028], ["Si", "4j", 0.5, 0, 0.209], ["Si", "8l", 0, 0.3488, 0.1343]], "relaxed_in": "r²SCAN", "starting_structure": "a calculated one from the Open Quantum Materials Database"}, "values": {"is_altermagnet": false, "largest_spin_moment_within_a_sphere_μB": 1.92, "best_other_order_less_best_altermagnet_meV_per_magnetic_atom": -18}, "ground_state": {"method": "r²SCAN", "program": "dft", "energy_above_hull_meV_per_atom": 20, "magnetic_order": "antiferromagnetic"}, "notes_on_the_results": {"notes": ["In the calculated order, spins are parallel out to 2.49 Å, and opposed in all of the Mn1–Mn1 pairs at 3.83 Å and in all of the Mn2–Mn2 pairs at 3.85 Å. An element's sites are numbered as they come in the structure. The real crystal's pattern can be another.", "It isn't an altermagnet, since a translation takes one spin's atoms to the other's, which makes the two spins' bands the same at every k-point. Of the orders that were searched, the best altermagnet lies 18 meV per Mn higher. That compares the best order of each sort on the structure and k-points of the search's rougher runs, and so leaves out what each gains by relaxing."]}}